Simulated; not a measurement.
{"formula": "La3MnAlS7", "space_group": "P6_3", "property": "surface energy and band edges", "of": {"face": "(0 0 0 1)", "terminations": ["Al, with MnS3 (out of MnS4) at 0.87 Å and 3 S at 2.31 Å beneath it as cut", "S (out of MnS4), with 3 La at 1.30 Å beneath it as cut"]}, "method": {"name": "r²SCAN on a slab", "program": "dft"}, "notes": ["Those differ slightly, which adds to the error of any difference between the runs, and can by itself fail a check.", "The cut isn't flat, but goes round some atoms.", "The cut breaks 9.9 La–S (3.03 to 3.51 Å), 3.3 Mn–S (2.61 Å), 2.2 Al–S (2.22 Å) and 1.1 Mn–Mn (3.03 Å) bonds per nm², for the two new faces together.", "The slab's two sides differ, so its energy and stress are their means, and any pair of numbers is in the order of the terminations.", "The slab is bare and stoichiometric. A learned potential (PET-OMat) chose its cut.", "The remaining notes are on the crystal's structure and ground state.", "r²SCAN can choose the wrong magnetic order, or give one to a crystal that really has none."], "caution": "Some of these results are doubtful; see the notes after them.", "values": {"mean_surface_energy_J_per_m2": null, "ionisation_energy_eV": null, "electron_affinity_eV": null}, "structure": {"cell": {"a": 10.261, "c": 6.064}, "sites": [["La", "6c", 0.1377, 0.3749, 0], ["Mn", "2a", 0, 0, 0.2813], ["Al", "2b", "1/3", "2/3", 0.4198], ["S", "2b", "1/3", "2/3", 0.7851], ["S", "6c", 0.0869, 0.2331, 0.5393], ["S", "6c", 0.1033, 0.5843, 0.2739]], "relaxed_in": "r²SCAN", "starting_structure": "a calculated one from the Materials Project", "slab": {"atoms": 72, "thickness_A": 18.2, "surface_cell": {"a": 10.26, "b": 10.26, "gamma": 120.0}}}, "ground_state": {"method": "r²SCAN", "program": "dft", "energy_above_hull_meV_per_atom": 0, "magnetic_order": "antiferromagnetic"}, "notes_on_the_results": {"notes": ["As cut, the slab has an electric field inside, from a polar cut or from charge that passes between its sides, and it wasn't relaxed. Another termination of this face needn't have one. Such a field tilts a slab's levels, and makes its energy depend on its thickness. So its figures are unreliable, and none is given as a value.", "The remaining notes are on the crystal's structure and ground state.", "Without a U, the gap in r²SCAN of a compound with moments on an open d shell can be several times too narrow."], "on_the_method": {"known_error": "None applies, since it gives no value."}}, "run_times": {"this_property": ["The learned potential PET-OMat, first guess at the structure, which DFT may not use (24 atoms): 11 s on 4 vCPUs (AMD EPYC).", "The learned potential PET-OMat, screening and relaxations of candidate slabs, 6 runs: from 53 s (at most 96 atoms, 1 face) to 4.1 min (at most 96 atoms, 12 faces) on 16 vCPUs, summing to 13 min.", "r²SCAN single point, 19 runs (spin-polarised): from 22 s (24 atoms, 28 k-points) to 5.4 min (72 atoms, 36 k-points, cell with vacuum) on 16 vCPUs (AMD EPYC), summing to 42 min.", "r²SCAN single point (120 atoms, 25 k-points, spin-polarised, cell with vacuum): 30 min on 32 vCPUs (Intel Xeon).", "r²SCAN single point, 3 runs (24 atoms, spin-polarised): from 26 s (16 k-points) to 63 s (24 k-points) on 4 vCPUs (AMD EPYC), summing to 2.2 min.", "r²SCAN relaxation in a fixed cell, 6 runs (spin-polarised, cell with vacuum): from 78 s (48 atoms, 6 k-points, 6 steps) to 5.6 min (72 atoms, 3 k-points, 14 steps) on 16 vCPUs (AMD EPYC), summing to 15 min.", "r²SCAN single point with band energies, 3 runs (8 k-points, bands at 17 k-points, spin-polarised, cell with vacuum): from 4.1 min (72 atoms) to 9.4 min (96 atoms) on 16 vCPUs (AMD EPYC), summing to 19 min.", "r²SCAN single point with band energies (24 atoms, 16 k-points, bands at 1 k-point, spin-polarised): 32 s on 4 vCPUs (AMD EPYC).", "HSE06 single point with band energies (24 atoms, 16 k-points, bands at 3 k-points, spin-polarised): 87 s on 16 vCPUs (AMD EPYC).", "HSE06 single point, 2 runs (48 atoms, 4 k-points, spin-polarised, cell with vacuum): 61 to 63 min each on 16 vCPUs (AMD EPYC).", "HSE06 single point (72 atoms, 2 k-points, spin-polarised, cell with vacuum): 41 min on 32 vCPUs (AMD EPYC).", "r²SCAN single point, 2 runs (96 atoms, 30 k-points, spin-polarised, cell with vacuum): 70 to 73 min each on 32 vCPUs (AMD EPYC).", "Together these used 171 vCPU-hours.", "These runs were for 7 cuts of its faces together."]}}